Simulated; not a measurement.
{"formula": "Ca2NiRhSn4", "space_group": "Amm2", "property": "electric field gradients and quadrupole couplings", "method": {"name": "r²SCAN", "program": "our DFT code", "known_error": "In our tests on 74 crystals, 83 quadrupole couplings of various elements lay typically 10% from the measured ones, and within 25% four times in five, though small ones can be far off."}, "notes": ["The gradients are for atoms at rest. Vzz is the tensor's principal value of largest size. A coupling is the size of eQVzz/h, for the isotope's tabulated quadrupole moment Q (Stone, IAEA, INDC(NDS)-0833, 2021). A site's number counts its element's sites in the structure's order.", "Spin–orbit coupling is left out, which can move the gradients at and beside Sn. In our tests it moved some heavy elements' by next to nothing, and Bi's in Bi₂Se₃ by over half.", "The gradient at Ni is less sure than the known error says. In our repeats of gradients over 0.3 × 10²¹ V/m² that passed our other checks, our DFT code's and VASP's sizes differed by over a quarter at 17 of 48 sites of Ni and 12 of 44 of Ir, against 4% of all others."], "caution": "Some of these results are doubtful; see the notes after them.", "structure": {"cell": {"a": 7.414, "b": 4.296, "c": 11.02}, "sites": [["Ca", "2a", 0, 0, 0], ["Ca", "2b", 0.5, 0, 0.1267], ["Ni", "2a", 0, 0, 0.2733], ["Rh", "2b", 0.5, 0, 0.8525], ["Sn", "4c", 0.1988, 0, 0.7095], ["Sn", "4c", 0.2924, 0, 0.4138]], "relaxed_in": "r²SCAN", "starting_structure": "a calculated one from the Open Quantum Materials Database"}, "values": {"sites": {"Ca1": {"Vzz_1e21_V_per_m2": 1.45, "asymmetry": 0.88, "Vzz_axis": "along a", "isotope": "43Ca", "quadrupole_coupling_size_MHz": 1.43, "highest_NQR_line_MHz": 0.281}, "Ca2": {"Vzz_1e21_V_per_m2": -2.64, "asymmetry": 0.68, "Vzz_axis": "along c (towards a neighbouring Rh)", "isotope": "43Ca", "quadrupole_coupling_size_MHz": 2.6, "highest_NQR_line_MHz": 0.529}, "Ni": {"Vzz_1e21_V_per_m2": 2.2, "asymmetry": 0.39, "isotope": "61Ni", "quadrupole_coupling_size_MHz": 8.63, "highest_NQR_line_MHz": 4.42}, "Rh": {"Vzz_1e21_V_per_m2": -3.92, "asymmetry": 0.87}, "Sn1": {"Vzz_1e21_V_per_m2": 11.6, "asymmetry": 0.38}, "Sn2": {"Vzz_1e21_V_per_m2": 16.0, "asymmetry": 0.29}}}, "ground_state": {"method": "r²SCAN", "program": "our DFT code", "energy_above_hull_meV_per_atom": 3, "magnetic_order": "none"}, "notes_on_the_results": {"notes": ["At Ni, Rh, Sn1 and Sn2, a coarser mesh of k-points may change the gradient by up to a quarter, or by 0.04 × 10²¹ V/m² where it is small.", "Where the asymmetry is near 1, Vzz's sign and axis say little."]}, "run_times": {"this_property": ["Our DFT code, r²SCAN single point with electric field gradients, 2 runs (8 atoms): 27 s (1,080 k-points) and 36 s (2,240 k-points) on 16 vCPUs (AMD EPYC)."]}}